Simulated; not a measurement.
{"formula": "EuOBr", "space_group": "P4/nmm", "property": "barrier to an atom's migration", "of": {"atom": "Br", "mechanism": "interstitial", "path": "the easiest"}, "method": {"name": "r²SCAN+rVV10 in a supercell, on paths from nudged elastic bands in the learned potential PET-OMat", "program": "The DFT code, with UPET 0.3.1 and ASE 3.30 for the paths", "known_error": "For self-interstitials in our tests, plain r²SCAN was within 0.06 eV of the measured barrier in four pure metals, and 0.8 eV above it in platinum."}, "notes": ["The barrier is the least energy, above the lowest form of one isolated interstitial, at which the hops that were found join into an endless path. The energy to make the interstitial, its binding to other defects, and zero-point motion are left out.", "The potential's own figures, the hops' lengths and the size corrections come from structures that the learned potential PET-OMat relaxed and DFT didn't. The potential was trained on PBE.", "Each energy has its own size correction, for the strain between the defect and its periodic copies, which the potential finds in a cell of 288 atoms.", "The search follows a limited number of forms and hops, and can miss a lower path.", "Fixed settings of the search for hops, unless a run says otherwise: BFGS relaxes the defect's forms to 0.015 eV/Å or for 150 steps, whichever comes first. Each hop is first relaxed halfway along, in up to 5 of the roomiest ways past the atoms in between. Only hops that may bear on a barrier, and a few more, get a band, by one of those ways. Another way gets one only if its middle lies below that band's top, so a lower way can be missed. A band starts with 5 to 9 images between its ends, and has springs of 1 eV/Å² and the improved tangent. FIRE moves it to 0.3 eV/Å or for 25 steps, and then, with its top image climbing and looser limits for the others, to 0.04 eV/Å or for 80 steps. A band that passes a resting place is split there. A top image that hasn't settled is then moved on its own, by BFGS. A hop is given up if its ends relax to other places, if over 0.12 eV/Å is left on its top image, or if an atom jumps over 2.2 Å between images. In a larger cell BFGS relaxes each form and saddle to 0.01 eV/Å or for 110 steps, with a saddle kept from moving along its unstable mode, or along its band if none is found. It counts as lost there if its fastest atom's distance to one of its 4 nearest neighbours changes by over 0.3 Å. Any band still running 120 minutes into the search is stopped, and so is any relaxation at 180 minutes.", "Fixed settings of the denser bands in PET-OMat: up to 12 hops that still have no saddle, and may decide the easiest path or the barrier that was asked for, get such bands from two starts, and keep the lower. Those have 7 to 35 images between their ends, whatever number the run has set, and springs of 5 eV/Å². FIRE moves them whole for up to 250 steps, and only then do their top images climb, by BFGS. They are given up 220 minutes into the search, and in this potential the search's other two limits on time are 180 minutes longer than usual.", "Fixed settings of DFT's correction of a hop: it takes up to 10 quasi-Newton steps, which start from the potential's force constants and move no atom over 0.2 Å. They end once the next is predicted to change the energy by under 0.02 eV, or 0.06 after the last that is allowed, and that change is added. A saddle whose first forces reach 0.15 eV/Å (rms) is also tested by a step off it, if any step is left.", "The remaining notes are on the crystal's structure and ground state.", "r²SCAN can make the volume of a compound of divalent Eu 5% too small. It also binds trivalent Eu too weakly, by about 0.6 eV for each Eu atom beyond its usual error, in our test against measurement."], "caution": "Some of these results are doubtful; see the notes after them.", "values": {"barrier_eV": 0.01, "path_crosses_the_crystal": "along a, or along a like direction in a separate row", "hops_calculated_in_DFT": [{"between": "form A and form A", "atoms_move_by_Å": [1.49, 1.29, 1.21], "saddle_above_the_lowest_form_eV": 0.01}], "neighbours_of_the_atom_that_moves_farthest": {"at_the_limiting_saddle": "2 Eu at 2.88 Å, 1 O at 3.10 Å and 2 Br at 2.50 Å", "nearest_other_atom_there": "Br at 3.11 Å", "nearest_Eu_there_had_they_not_moved": "2.69 Å"}, "size_correction_in_the_barrier_eV": 0.0, "by_the_learned_potential_alone": {"barrier_eV": 0.04, "energies_along_the_limiting_hop_without_size_correction_eV": [0.0, 0.01, 0.03, 0.04, 0.03, 0.02, 0.0], "limiting_hop_bows_by_Å": 0.0}}, "structure": {"origin_choice": 2, "cell": {"a": 3.898, "c": 8.072}, "sites": [["Eu", "2c", 0.25, 0.25, 0.1483], ["O", "2a", 0.75, 0.25, 0], ["Br", "2c", 0.25, 0.25, 0.656]], "relaxed_in": "r²SCAN+rVV10", "starting_structure": "a measured one from the Crystallography Open Database"}, "ground_state": {"method": "r²SCAN+rVV10", "program": "dft", "energy_above_hull_meV_per_atom": 0, "magnetic_order": "ferromagnetic", "kind_of_order_is_decided_in_this_method": false}, "notes_on_the_results": {"notes": ["The supercell has 48 atoms and repeats every 11.0 Å, with the crystal's lattice held. The interstitial is neutral, since the crystal comes out as a metal. If the real one has a gap, its interstitial may be charged, and have another barrier.", "As the potential relaxes it, without DFT, the interstitial can rest in several forms. Form A is a pair of Br atoms 2.41 Å apart, in place of one on a site of Br. Form B, which is 0.49 eV higher, is at (0.00, 0.00, 0.50), with 2 Eu at 3.20 Å and 2 Br at 2.43 Å.", "For the interstitial, DFT's energy is that of a structure which the potential relaxed and DFT didn't, since DFT's forces on it were already small.", "The supercell's net moment is 97.0 μB with the interstitial at rest, and 97.0 at the saddle. Each was started from one pattern of spins, and other states of the spins or orbitals, which weren't searched, could shift the barrier.", "On the potential's interstitial and saddle, r²SCAN+rVV10 found forces of 0.07 eV/Å (rms). Relaxing the saddle in r²SCAN+rVV10 moved atoms by up to 0.07 Å. That took 1 step for the saddle.", "Of 6 candidate hops, the potential has a finished band for 4. The search dropped 2 of the 6 beforehand, for lying over about 5 eV halfway or for sliding to another resting place. With no correction for the cell's size, it has the limiting hop's top at 0.04 eV. The lowest hops that this calculation left to the potential are one from form B to form B, of 1.95 Å along a, with its top at 0.44 eV; one from form A to form B, in which 2 atoms move together, by 1.37 and 1.21 Å, at 0.45 eV.", "No barrier is given for all three directions, since the search in the learned potential found no path in all three directions among the hops of up to 6.3 Å that it screened. It dropped 2 of those, for lying over about 5 eV halfway or for sliding to another resting place. Longer hops, and paths by way of any but the lowest few resting places, weren't tried.", "To the potential this lattice is squeezed, with a mean pressure of 3.2 GPa, which can shift its own values. The cells of the interstitial and the saddle may have ended in different states of their partly filled f shells, which would shift the barrier. PET-OMat takes no spins as input, and learned mostly from parallel ones.", "In the supercell the potential has 0.04 eV for the saddle that limits its own easiest path, and on the same structures, with no atom moved, a second potential, MACE-MPA-0, has 0.09 eV.", "The remaining notes are on the crystal's structure and ground state.", "Its Eu has a moment of about 6 μB, which marks it as trivalent, or nearly so. The real trivalent ion has no moment in its ground state, since its orbital moment, which is left out here, cancels its spin. r²SCAN+rVV10 also puts its one empty majority-spin 4f level at or just above the Fermi level, which closes any real gap or makes it far too narrow.", "The magnetic order is undecided, since the lowest states are too close to rank with confidence.", "r²SCAN puts europium's filled 4f states too high, which often closes a gap, and then makes its magnetic order unreliable. In that functional the crystal's electrons nearly fill whole bands, so the real one may well be a semiconductor.", "r²SCAN+rVV10 can choose the wrong magnetic order in a metal."]}, "run_times": {"this_property": ["The learned potential PET-OMat, relaxations and nudged elastic bands for an interstitial's hops, then single points of the smaller cell in MACE-MPA-0 (49 atoms, at least 4 paths, minima and saddles relaxed again with 289 atoms): 3.7 min on 16 vCPUs (AMD EPYC).", "The learned potential PET-OMat, finite-difference Hessian to precondition DFT's steps, 2 runs (49 atoms): 24 to 25 s each on 4 vCPUs (Intel Xeon).", "r²SCAN+rVV10 single point, 3 runs (49 atoms, 75 k-points, spin-polarised): 2.4 to 2.6 min each on 16 vCPUs (AMD EPYC), summing to 7.3 min.", "Together these used 3.0 vCPU-hours."]}}